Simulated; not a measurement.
{"formula": "C", "space_group": "Fd-3m", "property": "the gap and the moments in a hybrid functional", "method": {"name": "a hybrid functional, starting from the crystal as relaxed in r²SCAN", "program": "dft", "settings": {"hybrid": "PBE0"}, "run_in": "PBE0", "as_run": ["The DFT code calculated the crystal as relaxed in r²SCAN, with no atom moved, in PBE0, which has 25% exact exchange at every range, with the rest of exchange and correlation from PBE."], "in_general": "Bands and any moments are made self-consistent in the hybrid from the ground state's magnetic order, with atoms held and without spin–orbit coupling. The less a crystal screens, the more exact exchange it needs. In our tests against 125 nonmagnetic solids' measured gaps, HSE06 was mostly nearer where PBE0 gave under 5 eV, which averaged 0.5 too wide. PBE0 was nearer above. Beyond 6.5 eV both fell short. The DFT code gives the levels and the moments, and our own scripts find the band edges among them."}, "notes": ["The DFT code calculated the crystal as relaxed in r²SCAN, with no atom moved, in PBE0, which has 25% exact exchange at every range, with the rest of exchange and correlation from PBE."], "structure": {"origin_choice": 2, "cell": {"a": 3.56}, "sites": [["C", "8a", 0.125, 0.125, 0.125]], "relaxed_in": "r²SCAN", "starting_structure": "a measured one from the Crystallography Open Database"}, "values": {"band_gap_by_PBE0_in_eV": 6.05}, "notes_on_the_results": {"notes": ["Band gap (PBE0): 6.05 eV, indirect, from Γ to a point near k = (0.72, 0, 0). The least direct gap is 7.72 eV, at Γ. r²SCAN's own gap is 4.36 eV, and its least direct gap is 5.90 eV. Here k is in the reciprocal axes of the conventional cell."]}, "run_times": {"this_calculation": ["PBE0 single point with band energies (2 atoms, 432 k-points, bands at 2 k-points): 2 s on 16 vCPUs (Intel Xeon)."]}}